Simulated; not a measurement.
{"formula": "Ho5Co2Bi", "space_group": "I4/mcm", "property": "electric field gradients and quadrupole couplings", "method": {"name": "r²SCAN", "program": "our DFT code", "known_error": "In our tests on 74 crystals, none a known magnet or with a U, 83 quadrupole couplings lay typically 10% from the measured ones, but small ones can be far off, and in four salts with nearly degenerate d orbitals Fe's Mössbauer splittings were mostly 1.6 to 3 times too large."}, "notes": ["The gradients are for atoms at rest. Vzz is the tensor's principal value of largest size. A coupling is the size of eQVzz/h, for the isotope's tabulated quadrupole moment Q (Stone, IAEA, INDC(NDS)-0833, 2021, and for Bi arXiv:2503.19488). A site's number counts its element's sites in the structure's order. The gradients are calculated with harder PAW data than usual, which can change the gradients at elements other than Bi by about a tenth.", "Spin–orbit coupling is left out, which can move the gradients at and beside Bi. In our tests it moved some heavy elements' by next to nothing, and Bi's in Bi₂Se₃ by over half.", "In our tests on five metals of lanthanides with 4f in the core, each relaxed in both codes, our DFT code's and VASP's gradients at atoms other than the lanthanide and Pt differed by up to a quarter, and small ones and their asymmetries by more.", "Any hyperfine field from the 4f moments of Ho is left out.", "The remaining notes are on the crystal's structure and ground state.", "Ho is calculated as trivalent, with its 4f electrons held in the core, so their moment and levels are left out. Its PAW file is pslibrary's, regenerated with an added f projector that was set by agreement with VASP.", "r²SCAN puts the magnetic metals Cr, Fe and Co too low in energy beside many of their compounds, so one that has been made can seem unstable, most of all where that element is among its competing phases.", "The ground state's values with spin–orbit coupling are our DFT code's without it, plus the changes that VASP finds in r²SCAN, since our DFT code can't add it with our PAW files that hold 4f electrons in the core.", "r²SCAN can give a metal moments that are too large, or that the real one lacks, and can choose the wrong order."], "caution": "Some of these results are doubtful; see the notes after them.", "structure": {"cell": {"a": 7.655, "c": 13.257}, "sites": [["Ho", "4c", 0, 0, 0], ["Ho", "16l", 0.1547, 0.6547, 0.1317], ["Co", "8h", 0.3632, 0.8632, 0], ["Bi", "4a", 0, 0, 0.25]], "relaxed_in": "r²SCAN", "starting_structure": "a calculated one from the Materials Project"}, "values": {"sites": {"Ho1": {"Vzz_1e21_V_per_m2": null}, "Ho2": {"Vzz_1e21_V_per_m2": null}, "Co": {"Vzz_1e21_V_per_m2": 2.26, "asymmetry": 0.54, "isotope": "59Co", "quadrupole_coupling_size_MHz": 23.0, "highest_NQR_line_MHz": 4.77}, "Bi": {"Vzz_1e21_V_per_m2": -1.7, "asymmetry": 0.24, "Vzz_axis": "along c (towards a neighbouring Ho)", "isotope": "209Bi", "quadrupole_coupling_size_MHz": 17.3, "highest_NQR_line_MHz": 2.87}}}, "ground_state": {"method": "r²SCAN", "program": "our DFT code", "energy_above_hull_meV_per_atom": 51, "magnetic_order_without_4f_moments": "antiferromagnetic"}, "notes_on_the_results": {"notes": ["In 10²¹ V/m², Vzz comes out as +16.4 (asymmetry 0.56) at Ho1 and −3.71 (asymmetry 0.03) at Ho2. That isn't given as a value, since the 4f electrons are frozen as a round shell, which leaves out their own gradient.", "By Löwdin's projections, Bi's p orbital along the axis of Vzz holds 1.28 electrons, and the two across it 1.30 each on average. These counts move charge from anions to cations, so they compare only between sites with like neighbours, and to about 0.03 electron. In our tests an imbalance of under 0.2 electron followed the gradient poorly.", "At Co, a coarser mesh of k-points may change the gradient by up to a quarter, or by 0.04 × 10²¹ V/m² where it is small.", "The gradients are those of the magnetic state, whose order, uneven filling of the orbitals or slight distortion can give a site a gradient or an asymmetry that the structure's symmetry forbids. Where it makes a site's atoms differ, the largest is given. Vzz runs from −3.71 to −2.94 at Ho2 and from −1.03 to +2.26 at Co. An NQR line leaves out the hyperfine field of that order, which would split it.", "The remaining notes are on the crystal's structure and ground state.", "In its magnetic order, a distortion shifts atoms by up to 0.01 Å, which is averaged out in the structure that is given."]}, "run_times": {"this_property": ["Our DFT code, r²SCAN single point with electric field gradients, 2 runs (32 atoms, spin-polarised, 800 eV cutoff): 5.7 min (72 k-points) and 7.9 min (128 k-points) on 16 vCPUs (AMD EPYC).", "Our DFT code, r²SCAN single point (32 atoms, 128 k-points, spin-polarised): 4.2 min on 16 vCPUs (AMD EPYC).", "Together these used 4.7 vCPU-hours."]}}